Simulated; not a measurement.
{"formula": "DyMnGa", "space_group": "P-62m", "property": "electric field gradients and quadrupole couplings", "method": {"name": "r²SCAN", "program": "our DFT code", "known_error": "In our tests on 74 crystals, none a known magnet or with a U, 83 quadrupole couplings lay typically 10% from the measured ones, but small ones can be far off, and in four salts with nearly degenerate d orbitals Fe's Mössbauer splittings were mostly 1.6 to 3 times too large."}, "notes": ["The gradients are for atoms at rest. Vzz is the tensor's principal value of largest size. A coupling is the size of eQVzz/h, for the isotope's tabulated quadrupole moment Q (Stone, IAEA, INDC(NDS)-0833, 2021). A site's number counts its element's sites in the structure's order.", "In our tests on five metals of lanthanides with 4f in the core, each relaxed in both codes, our DFT code's and VASP's gradients at atoms other than the lanthanide and Pt differed by up to a quarter, and small ones and their asymmetries by more.", "Any hyperfine field from the 4f moments of Dy is left out.", "The remaining notes are on the crystal's structure and ground state.", "Dy is calculated as trivalent, with its 4f electrons held in the core, so their moment and levels are left out. Its PAW file is pslibrary's, regenerated with an added f projector that was set by agreement with VASP.", "r²SCAN can give a metal moments that are too large, or that the real one lacks, and can choose the wrong order.", "r²SCAN's large moments on Mn made several metals' volumes over 5% too large in our tests."], "caution": "Some of these results are doubtful; see the notes after them.", "structure": {"cell": {"a": 7.037, "c": 4.272}, "sites": [["Dy", "3f", 0.4234, 0, 0], ["Mn", "3g", 0.7669, 0, 0.5], ["Ga", "1a", 0, 0, 0], ["Ga", "2d", "1/3", "2/3", 0.5]], "relaxed_in": "r²SCAN", "starting_structure": "a calculated one from the Materials Project"}, "values": {"sites": {"Dy": {"Vzz_1e21_V_per_m2": null}, "Mn": {"Vzz_1e21_V_per_m2": 2.63, "asymmetry": 0.46, "isotope": "55Mn", "quadrupole_coupling_size_MHz": 21.0, "highest_NQR_line_MHz": 6.06}, "Ga1": {"Vzz_1e21_V_per_m2": -4.76, "asymmetry": 0.14, "Vzz_axis": "along c", "isotope": "69Ga", "quadrupole_coupling_size_MHz": 19.7, "highest_NQR_line_MHz": 9.86}, "Ga2": {"Vzz_1e21_V_per_m2": 2.86, "asymmetry": 0.71, "Vzz_axis": "at right angles to c", "isotope": "69Ga", "quadrupole_coupling_size_MHz": 11.8, "highest_NQR_line_MHz": 6.39}}}, "ground_state": {"method": "r²SCAN", "program": "our DFT code", "energy_above_hull_meV_per_atom": 0, "magnetic_order_without_4f_moments": "antiferromagnetic", "kind_of_order_is_decided_in_this_method": false}, "notes_on_the_results": {"notes": ["In 10²¹ V/m², Vzz comes out as +10.6 (asymmetry 0.63) at Dy. That isn't given as a value, since the 4f electrons are frozen as a round shell, which leaves out their own gradient.", "By Löwdin's projections, Ga1's p orbital along the axis of Vzz holds 1.12 electrons, and the two across it 0.99 each on average; Ga2's p orbital along the axis of Vzz holds 0.95 electrons, and the two across it 0.97 each on average. These counts move charge from anions to cations, so they compare only between sites with like neighbours, and to about 0.03 electron. In our tests an imbalance of under 0.2 electron followed the gradient poorly.", "At Mn, a coarser mesh of k-points may change the gradient by up to a quarter, or by 0.04 × 10²¹ V/m² where it is small.", "The gradients are those of the magnetic state, whose order, uneven filling of the orbitals or slight distortion can give a site a gradient or an asymmetry that the structure's symmetry forbids. Where it makes a site's atoms differ, the largest is given. Vzz runs from +1.90 to +2.86 at Ga2, from +8.7 to +10.6 at Dy and from −2.03 to +2.63 at Mn. An NQR line leaves out the hyperfine field of that order, which would split it.", "The remaining notes are on the crystal's structure and ground state.", "The magnetic order is undecided, since the lowest states are too close to rank with confidence.", "A non-collinear magnetic order, of which none was calculated, is likely to be lower.", "In its magnetic order, a distortion shifts atoms by up to 0.03 Å, which is averaged out in the structure that is given."]}, "run_times": {"this_property": ["Our DFT code, r²SCAN single point with electric field gradients, 2 runs (18 atoms, spin-polarised): 2.3 min (240 k-points) and 4.5 min (504 k-points) on 16 vCPUs (AMD EPYC).", "Our DFT code, r²SCAN single point (18 atoms, 288 k-points, spin-polarised): 3.4 min on 16 vCPUs (AMD EPYC).", "Together these used 2.7 vCPU-hours."]}}